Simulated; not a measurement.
{"formula": "ZnSc2S4", "space_group": "Fd-3m", "property": "refractive index and optical absorption", "method": {"name": "r²SCAN by independent particles, moved to HSE06's gap, without excitons, local fields, phonons or spin–orbit coupling", "program": "dft", "known_error": "In our tests on 54 crystals with direct gaps over 1.2 eV, it missed the refractive index measured below the gap by 3% on average, while Abbe numbers were about a quarter too high, and absorption near the edge was often only half the measured."}, "notes": ["The onsets share the error of HSE06's gap. In our tests on 150 semiconductors to which it gave 1 to 4 eV, HSE06 missed the measured gap by 0.3 eV on average, and was up to about 1 eV too narrow in ionic ones."], "caution": "Some of these results are doubtful; see the notes after them.", "values": {"refractive_index_at_long_wavelengths": 2.54, "electronic_permittivity": 6.45, "refractive_index_at_589_nm": 2.73, "abbe_number": null, "onset_of_direct_absorption_at_1_per_μm_eV": 2.71, "onset_above_band_gap_eV": 1.15, "onset_of_direct_absorption_at_10_per_μm_eV": 3.43, "direct_absorption_at_589_nm_per_μm": 0.39, "efficiency_of_an_ideal_solar_cell_0.5_μm_thick_by_direct_absorption_percent": 12.6}, "structure": {"origin_choice": 2, "cell": {"a": 10.491}, "sites": [["Zn", "8a", 0.125, 0.125, 0.125], ["Sc", "16d", 0.5, 0.5, 0.5], ["S", "32e", 0.2545, 0.2545, 0.2545]], "relaxed_in": "r²SCAN", "starting_structure": "a calculated one from the Materials Project"}, "measured": ["The measured optical gap is 2.1 eV, at 300 K, by optical measurement, taken here to be of the form with space group Fd-3m (Yim et al.).", "A measured optical gap includes the effect of vibrations, which usually narrow it, by as much as 1 eV in the widest gaps. The exciton's binding lowers it too, and only some calculations include that. It can lie above a calculated one where the gap is indirect or forbidden, or where it is read from a Tauc plot, which depends on the kind of transition that is assumed."], "ground_state": {"method": "r²SCAN", "program": "dft", "energy_above_hull_meV_per_atom": 3, "magnetic_order": "none"}, "notes_on_the_results": {"notes": ["Every transition is moved up by 0.63 eV, which makes the least direct gap 1.57 eV, as in HSE06. That is also its band gap.", "The transition across r²SCAN's least direct gap, at Γ, is weak: its Kane energy 2|p|²/m is 0.40 eV, as a mean over polarisations. That is summed over the 3 transitions within about 0.03 eV of the lowest. The first transition at that point whose mean Kane energy is 1 eV or more lies 1.85 eV higher.", "Direct absorption that is under 1 per μm, but can still matter in a thick piece, begins at the least direct gap of 1.57 eV.", "Up to 9 eV, the mean ε₂, smoothed, has peaks of 11 at 3.8 eV and 9.4 at 6.0 eV.", "Light of 589 nm lies above the direct gap, so the index there is the real part of a complex one, which we haven't tested and which can change fast with the wavelength. The index rises by 0.1938 from 656 to 486 nm, for an Abbe number of 8.9, which doesn't count, since the crystal absorbs at or near those wavelengths.", "Sunlight (AM1.5G) offers 26.6 mA/cm² above the band gap of 1.57 eV, of which a film 500 nm thick on a mirror, with no reflection at its front, absorbs 11.0. With only the radiative loss of a perfect absorber with that gap, a film's efficiency would be 12.6%.", "The remaining notes are on the crystal's structure and ground state.", "Learned potentials relaxed some other structures of this formula and put them higher, and DFT didn't calculate them, so one may still be lower.", "At its size, the gap in r²SCAN is typically 20 to 40% too narrow, by our tests, and can be under half the real one."]}, "run_times": {"this_property": ["HSE06 single point (14 atoms, 4×4×4 k-mesh): 20 s on 16 vCPUs (AMD EPYC).", "r²SCAN single point with independent-particle optics, 2 runs (14 atoms, 5×5×5 k-mesh): 17 s (1 k-point for the optics, 41 empty bands) and 56 s (76 empty bands) on 4 vCPUs.", "Together these used 10 vCPU-minutes."]}}